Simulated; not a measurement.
{"formula": "Ni2FeAl", "space_group": "I4/mmm", "property": "relaxed structure and formation energy", "method": {"name": "r²SCAN", "program": "dft", "known_error": "On magnetic metals in our tests, it missed measured formation enthalpies by 0.08 eV per atom and volumes by 2% on average. Its competing phases and elements may have used any of our builds. Put on one zero, their energies agreed within 0.13 meV per atom in nine of ten, but about one magnetic run in fifty ended in another state."}, "notes": ["A learned potential took the relaxation's first steps, and DFT finished it. No distortion of lower symmetry was looked for, except any that an order of spins or orbitals brings, so the crystal may be unstable against one.", "The hull is built from a list of measured and predicted phases of these elements, in the same method. Most of those were relaxed by a learned potential and then loosely by DFT, which in a few left the potential's cell as it was.", "In our tests the cohesive energies of 22 transition metals missed by 0.4 eV per atom on average, and a compound carries its elements' errors in proportion.", "The states at the Fermi level are averaged over about 0.1 eV.", "r²SCAN puts the magnetic metals Cr, Fe and Co too low in energy beside many of their compounds, so one that has been made can seem unstable, most of all where that element is among its competing phases. In our tests, the formation energies of CoSb, Co₂P, Zr₂Co, HfCo₂, FeGe, FeSi and Cr₃Si lay about 0.1 to 0.2 eV per atom above measured ones, but those of Pt's alloys with Cr or Fe (CrPt₃, FePt, FePt₃ and Fe₃Pt) lay about as far below.", "r²SCAN can give a metal moments that are too large, or that the real one lacks, and can choose the wrong order."], "caution": "Some of these results are doubtful; see the notes after them.", "values": {"formation_energy_eV_per_atom": -0.346, "energy_above_hull_meV_per_atom": 48, "cohesive_energy_eV_per_atom": 4.74, "band_gap_eV": 0.0, "states_at_fermi_level_per_eV_per_atom": 1.02, "unenhanced_sommerfeld_coefficient_mJ_per_K2_per_mol_of_atoms": 2.41, "density_g_per_cm3": 7.16, "volume_Å3_per_atom": 11.62, "magnetic_order": "ferromagnetic", "kind_of_order_is_decided_in_this_method": true, "net_moment_μB_per_formula_unit": 3.97, "dimensions_of_bonding": 3, "is_polar": false, "nearest_neighbours_Å": {"Ni–Al": 2.48, "Ni–Fe": 2.48}, "neighbours": {"Ni": "4 Fe at 2.48 Å, 4 Al at 2.48 Å and 4 Ni at 2.75 Å", "Fe": "8 Ni at 2.48 Å and 4 Al at 2.75 Å", "Al": "8 Ni at 2.48 Å and 4 Fe at 2.75 Å"}, "shortest_distances_of_other_pairs_Å": {"Fe–Fe": 3.88, "Al–Al": 3.88}, "lowest_mixture_of_other_formulas": [{"formula": "Ni5Al3", "space_group": "Cmmm", "share_of_atoms": 0.667, "formation_energy_eV_per_atom": -0.559, "structure_is_from": "the Materials Project"}, {"formula": "Fe8Ni", "space_group": "I4/mmm", "share_of_atoms": 0.214, "formation_energy_eV_per_atom": -0.044, "structure_is_from": "Alexandria"}, {"formula": "FeNi", "space_group": "P4/mmm", "share_of_atoms": 0.119, "formation_energy_eV_per_atom": -0.105, "structure_is_from": "the Materials Project"}], "energy_above_that_mixture_meV_per_atom": 48}, "structure": {"cell": {"a": 3.884, "c": 6.16}, "sites": [["Ni", "4d", 0, 0.5, 0.25], ["Fe", "2a", 0, 0, 0], ["Al", "2b", 0, 0, 0.5]], "relaxed_in": "r²SCAN", "before_relaxation": {"source": "a calculated one from the Alexandria database", "space_group": "I4/mmm", "cell": {"a": 3.668, "c": 6.965}, "sites": [["Ni", "4d", 0, 0.5, 0.25], ["Fe", "2a", 0, 0, 0], ["Al", "2b", 0, 0, 0.5]]}}, "notes_on_the_results": {"notes": ["The crystal's relaxation moved far from the starting structure.", "The formation energy is relative to ferromagnetic fcc Ni, ferromagnetic bcc Fe and fcc Al.", "Another structure of this formula, one built by analogy with a form of Co₂FeAl, in space group Fm-3m, is level with the crystal, and has nearly the same volume."]}, "run_times": {"relaxation_and_ground_state": ["The learned potential PET-OMat, first guess at the structure, which DFT may not use (4 atoms): 9 s on 4 vCPUs (AMD EPYC).", "r²SCAN single point, 14 runs: from 6 s (4 atoms, 972 k-points, spin-polarised, light settings) to 37 s (16 atoms, 256 k-points, spin-polarised, light settings) on 4 vCPUs (AMD EPYC), summing to 3.1 min.", "r²SCAN single point, 4 runs (spin-polarised, light settings): from 7 s (8 atoms, 500 k-points) to 15 s (16 atoms, 256 k-points) on 16 vCPUs (AMD EPYC), summing to 38 s.", "r²SCAN relaxation, 2 runs (4 atoms, 800 k-points, spin-polarised): 12 s (2 steps) and 28 s (10 steps) on 4 vCPUs (AMD EPYC).", "r²SCAN relaxation, 12 runs (spin-polarised): from 11 s (8 atoms, 392 k-points, 3 steps) to 61 s (8 atoms, 864 k-points, 8 steps) on 16 vCPUs (AMD EPYC), summing to 6.0 min.", "r²SCAN single point with band energies (4 atoms, 17×17×17 k-mesh, bands at 424 k-points, spin-polarised): 10 s on 16 vCPUs (AMD EPYC).", "Together these used 2.1 vCPU-hours."]}}